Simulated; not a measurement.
{"formula": "Ni4GeSi3", "space_group": "P2_1/m", "property": "orbital make-up of the electronic states", "method": {"name": "r²SCAN, with Löwdin's projections of the states", "program": "our DFT code", "known_error": "In our tests on 61 crystals, our DFT code and VASP agreed within 0.05 eV on a centre and 1 point on a share nine times in ten, but another choice of orbitals often changes a share by 10 to 60% of itself, and typically moves a centre by 0.1 eV, or by 0.3 for an early metal's d and 0.7 for a metal's p."}, "notes": ["Our DFT code projects the states on free atoms' orbitals, made orthogonal by Löwdin's method, and our own script averages over energy, so counts and shares are approximate.", "A shell's centre is the mean energy of the middle 80% of its filled states, over all its element's atoms, and its marks are the means around their 10% and 90% points. Its count includes its share of the bonds, so a formally empty shell has one too.", "Energies are from the Fermi level, and states are counted down to −12 eV, or −17 for Ge 4s, Ge 4p and Si 3p. A shell may have gaps between its marks, so its centre is a mean and needn't be a level. Weight in a distant band can pull a mark far out, and the centre too.", "Densities of states are of both spins, and are converged to about 5%, except beside narrow peaks and in dips. Those at the Fermi level are averaged over about 0.1 eV, so beside a steep edge they take in its tail.", "The rest of the states lies in shells that aren't named, such as most elements' outer s, or in no orbital, as between the atoms. Most metals' empty p shells aren't projected on, so their neighbours' counts and shares take in part of that weight."], "values": {"filled_shells": {"Ni 3d": {"electrons_per_atom": 8.9, "centre_eV": -2.95, "lower_mark_eV": -4.7, "upper_mark_eV": -1.6}, "Ge 4s": {"electrons_per_atom": 1.5, "centre_eV": -9.45, "lower_mark_eV": -12.4, "upper_mark_eV": -3.9}, "Ge 4p": {"electrons_per_atom": 2.9, "centre_eV": -4.59, "lower_mark_eV": -9.2, "upper_mark_eV": -1.4}, "Si 3p": {"electrons_per_atom": 2.9, "centre_eV": -4.64, "lower_mark_eV": -9.2, "upper_mark_eV": -1.5}}, "states_at_the_fermi_level_per_eV_per_atom": 0.26, "mean_states_per_eV_per_atom_in_ranges_from_the_fermi_level": {"−1.5 to 0 eV": 0.35, "−0.3 to 0 eV": 0.25, "0 to 0.3 eV": 0.28, "0 to 1.5 eV": 0.33}, "shares_at_the_fermi_level_percent": {"Ni 3d": 51, "Si 3p": 26, "Ge 4p": 9, "Ge 4s": 2, "the rest": 12}, "states_at_the_fermi_level_per_eV_per_atom_of_its_element": {"Ni 3d": 0.26, "Ge 4s": 0.05, "Ge 4p": 0.19, "Si 3p": 0.18}}, "structure": {"cell": {"a": 5.175, "b": 3.358, "c": 11.275, "beta": 90.07}, "sites": [["Ni", "2e", 0.0057, 0.25, 0.0925], ["Ni", "2e", 0.0125, 0.25, 0.592], ["Ni", "2e", 0.4964, 0.25, 0.6533], ["Ni", "2e", 0.5126, 0.25, 0.1521], ["Ge", "2e", 0.1838, 0.25, 0.2921], ["Si", "2e", 0.183, 0.25, 0.7939], ["Si", "2e", 0.6801, 0.25, 0.9586], ["Si", "2e", 0.6818, 0.25, 0.4604]], "relaxed_in": "r²SCAN", "starting_structure": "an ordered model of a disordered alloy, made by putting other elements into a structure from the Materials Project or the Crystallography Open Database and relaxing it with the learned potential PET-OMat"}, "ground_state": {"method": "r²SCAN", "program": "our DFT code", "energy_above_hull_meV_per_atom": 23, "magnetic_order": "none"}, "notes_on_the_results": {"notes": ["Within 1.5 eV of the Fermi level the density of states, per eV and atom and averaged over about 0.1 eV, is highest (0.76) at the lower end of that range. Within 1.5 eV of the Fermi level it is lowest (0.24) at +1.20 eV."]}, "run_times": {"this_property": ["Our DFT code, r²SCAN single point with density of states (16 atoms, 308 k-points, 1,560-point k-mesh for the density of states): 37 s on 16 vCPUs (AMD EPYC)."]}}